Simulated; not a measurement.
{"formula": "TbAl3Cl12", "space_group": "P3_112", "property": "surface energy and band edges", "of": {"face": "(1 0 -1 1)", "terminations": ["Cl, with half a plane of Cl at 0.81 Å, half a plane of Cl at 1.56 Å, Al at 2.07 Å, AlCl2 (out of AlCl3) at 2.52 Å and Cl at 2.70 Å beneath it as cut", "Cl (out of AlCl3), with Cl at 0.52 Å, half a plane of Cl at 0.96 Å, Cl at 1.27 Å, AlCl at 1.49 Å, half a plane of Cl at 1.61 Å, Al at 1.95 Å, Cl at 2.34 Å and 2 Cl at 2.83 Å beneath it as cut"]}, "method": {"name": "r²SCAN+rVV10 on a slab", "program": "our DFT code"}, "notes": ["The cut isn't flat, but goes round some atoms.", "The cut breaks 1.1 Tb–Cl (2.83 to 2.87 Å) bonds per nm², for the two new faces together.", "The slab's two sides differ, so its energy and stress are their means, and any pair of numbers is in the order of the terminations.", "The slab is bare and stoichiometric. A learned potential (PET-OMat) chose its cut.", "The remaining notes are on the crystal's structure and ground state.", "Tb is calculated as trivalent, with its 4f electrons held in the core, so their moment and levels are left out. Its PAW file is pslibrary's, regenerated with an added f projector that was set by agreement with VASP.", "The gap in r²SCAN+rVV10 is usually too narrow, but the 4f levels that are left out, above all Pr's and Tb's, can really lie inside a wide gap, and make the real one narrower still."], "caution": "Some of these results are doubtful; see the notes after them.", "values": {"mean_surface_energy_J_per_m2": null, "ionisation_energy_eV": null, "electron_affinity_eV": null}, "structure": {"cell": {"a": 10.34, "c": 15.33}, "sites": [["Tb", "3a", 0.1691, 0.8309, "1/3"], ["Al", "3b", 0.9281, 0.0719, "5/6"], ["Al", "6c", 0.0299, 0.4423, 0.2654], ["Cl", "6c", 0.0097, 0.1754, 0.5145], ["Cl", "6c", 0.0207, 0.4787, 0.6087], ["Cl", "6c", 0.1577, 0.3384, 0.2845], ["Cl", "6c", 0.1611, 0.504, 0.8044], ["Cl", "6c", 0.2805, 0.1306, 0.3852], ["Cl", "6c", 0.5006, 0.1814, 0.8755]], "relaxed_in": "r²SCAN+rVV10", "starting_structure": "a calculated one from the Materials Project", "slab": {"atoms": 144, "thickness_A": 23.2, "surface_cell": {"a": 10.34, "b": 18.49, "gamma": 73.8}}}, "ground_state": {"method": "r²SCAN+rVV10", "program": "our DFT code", "energy_above_hull_meV_per_atom": 39, "magnetic_order_without_4f_moments": "none"}, "notes_on_the_results": {"notes": ["As cut, the slab has an electric field inside, from a polar cut or from charge that passes between its sides, and it wasn't relaxed. Another termination of this face needn't have one. Such a field tilts a slab's levels, and makes its energy depend on its thickness. So its figures are unreliable, and none is given as a value."], "on_the_method": {"known_error": "None applies, since it gives no value."}}, "run_times": {"this_property": ["The learned potential PET-OMat, first guess at the structure, which DFT may not use (48 atoms): 19 s on 4 vCPUs (AMD EPYC).", "The learned potential PET-OMat, screening and relaxations of candidate slabs, 6 runs: from 9 s (at most 128 atoms) to 9.1 min (at most 200 atoms, 8 faces) on 16 vCPUs, summing to 25 min.", "Our DFT code, r²SCAN+rVV10 single point, 19 runs: from 19 s (48 atoms, 10 k-points) to 15 min (144 atoms, 18 k-points, cell with vacuum) on 16 vCPUs, summing to 46 min.", "Our DFT code, r²SCAN+rVV10 relaxation in a fixed cell, 6 runs (cell with vacuum): from 1.9 min (96 atoms, 4 k-points, 6 steps) to 6.9 min (144 atoms, 2 k-points, 15 steps) on 16 vCPUs, summing to 25 min.", "Our DFT code, r²SCAN+rVV10 single point with band energies, 3 runs: from 13 s (48 atoms, 2×2×2 k-mesh, bands at 1 k-point) to 5.4 min (144 atoms, 4 k-points, bands at 14 k-points, cell with vacuum) on 16 vCPUs, summing to 8.5 min.", "Our DFT code, HSE06 single point, 3 runs: from 1.9 min (48 atoms, 3 k-points) to 60 min (96 atoms, 2 k-points, cell with vacuum) on 32 vCPUs, summing to 96 min.", "Together these used 79 vCPU-hours.", "These runs were for 6 cuts of its faces together."]}}